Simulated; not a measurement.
{"film": "amorphous In–Ga–Zn oxide (In:Ga:Zn = 5:1:3)", "defect": "an oxygen vacancy", "method": "Plane-wave PAW DFT in VASP 6.6.1, with the potentials In_d, Ga_d_GW, Zn, O and H, at 450 eV, in a periodic amorphous cell of about 72 metal atoms, made self-consistent at the one k-point (¼, ¼, ¼). Each run begins with a rough one in PBEsol, which in a charged cell gives a BRMIX warning, as it starts from neutral atoms. Every run is a single point at a structure that r²SCAN relaxed in our DFT code, in a cell that a learned potential had quenched. A defect's structure is a minimum from a search about one site. It needn't be the lowest there, nor its charge the stable one. The cell has one defect for about 100 O, and a uniform background cancels any charge. Its O are matched to the perfect film's by the least movement, which also names any vacant site, and a distance from the defect is from the nearest of that site and its H. r²SCAN and LAK are meta-GGAs, and HSE06 is a screened hybrid. A quadrupole coupling, as NMR sees it, is C_Q = eQV_zz/h, where V_zz is the largest principal value in size of the electric field gradient at the nucleus, with the atoms at rest and no spin. η is that tensor's asymmetry, from 0 to 1, and near 1 the sign of C_Q means little. Q is 2.85783 for ²H, −25.58 for ¹⁷O, 772 for ¹¹⁵In, 107 for ⁷¹Ga and 122 for ⁶⁷Zn, in mb (Pyykkö, Mol. Phys. 116, 1328, 2018), the last good to 8%. The cores are frozen, so their polarisation is left out. The atoms described are any H, any hydroxyl's O, the nearest metal to any H on metal and, where electrons are trapped, the nearby metal or pair of metals whose spheres gain most s electrons in r²SCAN. Beside an H, those must also match the metals that hold the electrons in our DFT code. If that leaves no O or no metal, the most changed one is added, which is that within 4 Å whose 1s level the defect moves most, up or down. In, Ga and Zn count as bonded to O within 2.65, 2.35 and 2.5 Å, and to H within 2.45, 2.2 and 2.25, and H to O within 1.3.", "film's_making": "The film is modelled by 6 cubic, periodic and stoichiometric cells of 168 atoms, with no surface and no hydrogen of their own. A learned potential cooled each from a melt, at 10 K/ps from 1,900 to 700 K, at no pressure. 2 more of this film's cells were dropped for beginning to crystallise. r²SCAN relaxed the cells to zero pressure, though a cube keeps a shear stress of about 1 GPa, and aged them: it put a vacancy (neutral, and +2) or a proton at each O, or a hydride beside each metal atom, relaxed, undid that and relaxed again, and kept any form that was over 0.04 eV lower with no O–O or metal–metal bond. A wider search can still find lower ones. A sputtered or ALD film isn't made so, and its structure may differ.", "known_errors": "Against PySCF's r²SCAN with all electrons in 11 small molecules, the gradients at In, Ga and Zn were on average 10 to 12% too small with the usual potentials, and 2 to 4% with semicore ones, which free the next s and p shells. With either they were about 4% too small at O, and 3% too large at H. In four cells of amorphous InGaZnO₄, semicore potentials raised In's by 10%, Ga's by 9% and Zn's by 4%. No value here is corrected for that. In five defects' cells with the usual potentials, a cutoff of 600 eV or four k-points moved an element's in r²SCAN by under 1% on average. No larger cell was tried, and no second code has repeated a film.", "lab_check": "Against seven measured couplings of Zn, Ga and O in crystalline oxides and hydroxides, r²SCAN's median miss was 20%, which misses our bar of 15%, LAK's 20% and HSE06's 18%. r²SCAN's were 20 to 26% too small at three Ga, 43% at the one Zn, and up to 17% too large at three O. With semicore potentials, which we tried afterwards, its median miss was 18%. We found none at In or H, or in a film.", "series": "Quadrupole couplings: oxygen vacancies in amorphous In–Ga–Zn oxide (In:Ga:Zn = 5:1:3)", "cell": {"name": "cell 4, site 115", "atoms_with_no_defect": "In40 Ga8 Zn24 O96", "side_Å": 13.02, "film's_density_g/cm³": 6.31}, "charge": "+2", "metals_about_the_vacant_site_in_the_perfect_film": "In2Zn2", "atoms_within_4_Å_of_the_defect_or_described_below,_by_their_numbers_in_this_cell,_xyz_in_Å": "the vacant site: 0.00 0.00 0.00; In 17: 0.33 -2.29 -0.43; O 121: 1.24 -1.05 -1.88; O 163: -1.65 -1.86 0.18; Zn 67: 2.22 0.51 -1.02; Zn 52: 0.57 2.17 1.18; O 152: -1.50 0.62 -2.11; In 27: -2.64 -0.06 -0.44; O 99: 2.25 1.71 0.46; Zn 66: -0.61 2.36 -1.72; O 76: -0.80 2.97 0.13; O 111: 1.18 1.68 -2.31; O 90: -2.77 0.80 1.52; In 19: 0.19 0.07 -3.32; O 105: -1.16 -1.39 2.90; O 137: 2.33 -2.57 0.19; O 119: 0.48 1.93 3.06", "nuclei": [{"nucleus": "¹⁷O of atom 99", "is": "the most changed O within 4 Å", "neighbours_(and_how_many_O_each_metal_has)": "Ga at 1.87 Å (4 O), Zn at 1.88 Å (3 O), Zn at 1.91 Å (4 O)", "from_the_defect_Å": 2.86, "in_the_perfect_film": "Ga at 1.82 Å (4 O), Zn at 1.95 Å (5 O), Zn at 2.00 Å (4 O)", "moved_from_there_Å": 0.09, "in_the_perfect_film_in_r²SCAN": {"C_Q_MHz": 4.46, "η": 0.76}, "C_Q_MHz": {"r²SCAN": 5.44, "LAK": 5.13, "HSE06": 5.58}, "η": {"r²SCAN": 0.38, "LAK": 0.39, "HSE06": 0.39}}, {"nucleus": "⁶⁷Zn of atom 52", "is": "the most changed metal within 4 Å", "neighbours": "O at 1.88, 1.90 and 1.90 Å; nearest metal Zn at 2.90 Å", "from_the_defect_Å": 2.54, "in_the_perfect_film": "O at 1.91, 1.94, 2.00 and 2.04 Å; nearest metal Zn at 2.82 Å", "moved_from_there_Å": 0.76, "in_the_perfect_film_in_r²SCAN": {"C_Q_MHz": -20.2, "η": 0.14}, "C_Q_MHz": {"r²SCAN": 56.2, "LAK": 57.2, "HSE06": 56.5}, "η": {"r²SCAN": 0.05, "LAK": 0.05, "HSE06": 0.06}}], "other_atoms_within_4_Å": {"columns": "the atom (and its neighbours), its distance from the defect in Å, C_Q in MHz in the perfect film in r²SCAN, the same here in r²SCAN, LAK and HSE06, and η here in r²SCAN", "rows": ["In 17 (5 O) 2.36 232 240 236 254 0.76", "O 121 (In2Zn2) 2.49 1.99 -2.31 -2.27 -2.40 0.17", "O 163 (In4) 2.50 2.60 3.82 3.66 3.93 0.22", "Zn 67 (4 O, was 5 O) 2.50 21.4 37.6 38.1 37.8 0.29", "O 152 (In3Zn) 2.66 -2.19 -2.64 -2.45 -2.84 0.72", "In 27 (5 O, was 6 O) 2.68 105 202 199 212 0.29", "Zn 66 (4 O) 2.98 19.1 15.3 15.6 15.7 0.23", "O 76 (InZn3) 3.08 -2.16 2.02 1.90 2.13 0.37", "O 111 (InGaZn2) 3.09 -2.48 2.62 2.48 2.71 0.75", "O 90 (In3Zn) 3.26 -1.87 2.21 2.07 2.32 0.75", "In 19 (5 O) 3.33 174 245 242 260 0.71", "O 105 (In3) 3.42 4.23 4.09 3.72 4.32 0.90", "O 137 (In2Ga) 3.47 6.00 5.52 5.06 5.78 0.45", "O 119 (InGaZn2) 3.65 -1.46 -2.91 -2.68 -3.06 0.33"]}, "run_times": ["r²SCAN ground state, with core levels and field gradients, in VASP, 2 runs (167 to 168 atoms): 620 to 646 s each on 16 vCPUs (AMD EPYC).", "LAK ground state, with core levels and field gradients, in VASP (167 atoms): 816 s on 16 vCPUs (AMD EPYC).", "HSE06 ground state, with core levels and field gradients, in VASP (167 atoms): 2,963 s on 16 vCPUs (AMD EPYC)."]}